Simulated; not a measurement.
{"formula": "Ba4MnPa3O12", "space_group": "Im-3m", "property": "optical response and colour of a metal", "method": {"name": "r²SCAN", "program": "dft", "known_error": "In our tests on 21 metals, its reflectance near 633 nm missed the measured one by 4 percentage points in the median, but by 19 to 28 in copper, TiN and AuAl₂, and in an earlier test by 38 in VN."}, "notes": ["The spectrum is that of independent particles, without local fields or spin–orbit coupling. The free electrons' damping isn't calculated, but taken as 0.1 eV. The transitions between bands are smeared by 0.1 eV, and their lifetimes, which would smooth peaks and dips, are left out.", "A reflectance is a flat surface's at normal incidence, and the colour is that of its mirror reflection in daylight. They and ε are means over polarisations. The film is free-standing and has that mean ε, and the sunlight is AM1.5G. The sphere is far smaller than the wavelength, and a value for a range is a mean over photon energy.", "These are the figures of the magnetic order that is given, and can change much with that order. The plasma energy and colour can be far off if the moments are false. Correlation, which makes the electrons of a narrow f band heavier, is left out, so the real plasma energies are probably lower. r²SCAN misplaces the f levels of Pa, so the transitions from or to them are unreliable.", "The lowest plasmon is taken as the first energy at which ε₁ rises through zero with an ε₂ under 2, or under 5 if that zero is sharp. The strongest peak of energy loss can lie far higher.", "The remaining notes are on the crystal's structure and ground state.", "Few compounds of Pa have been made, so a missing competing phase is likelier than usual.", "Without a U, r²SCAN can turn an insulating oxide or halide with moments into a metal.", "r²SCAN can give a metal moments that are too large, or that the real one lacks, and can choose the wrong order."], "caution": "The crystal's structure or ground state is in some doubt; see the notes after the results.", "structure": {"cell": {"a": 8.783}, "sites": [["Ba", "8c", 0.25, 0.25, 0.25], ["Mn", "2a", 0, 0, 0], ["Pa", "6b", 0, 0.5, 0.5], ["O", "12d", 0.25, 0, 0.5], ["O", "12e", 0.2558, 0, 0]], "relaxed_in": "r²SCAN", "starting_structure": "a calculated one from the Alexandria database"}, "values": {"unscreened_plasma_energy_of_free_electrons_eV": 0.63, "lowest_plasmon_eV": 0.28, "interband_onset_eV": 4.83, "width_of_clear_window_above_plasmon_eV": 4.55, "reflectance_percent": {"450 nm": 14, "550 nm": 14, "633 nm": 13, "650 nm": 13}, "permittivity_at_633_nm": {"ε1": 4.7, "ε2": 0.09}, "interband_ε2": {"0.5 eV": 0.0, "0.75 eV": 0.02, "1 eV": 0.29, "1.25 eV": 0.03, "1.5 eV": 0.06, "2 eV": 0.1, "3 eV": 0.33, "5 eV": 1.2}, "colour_CIELAB": {"L*": 44, "a*": 0, "b*": -1, "C*": 2}, "sunlight_absorbed_by_an_opaque_piece_percent": 87, "daylight_through_a_10_nm_film_percent": 94, "absorption_of_a_small_sphere_in_water_um2_per_um3": {"400 to 700 nm": 0.88, "700 to 1350 nm": 0.25}, "mean_interband_ε2_from_800_to_2500_nm": 0.09}, "ground_state": {"method": "r²SCAN", "program": "dft", "energy_above_hull_meV_per_atom": 84, "magnetic_order": "ferromagnetic"}, "notes_on_the_results": {"notes": ["With the transitions between bands, the lowest plasmon lies at 0.28 eV, where the mean ε₁ rises through zero and ε₂, with the free electrons' part, is 1.6.", "Up to 8 eV, the mean ε₂ of the transitions between bands has local peaks of 0.29 at 1.0 eV, 0.44 at 2.8 eV, 0.73 at 4.1 eV and 7.9 at 7.3 eV. It first reaches 1 at 4.83 eV. It stays under 1 from the plasmon up to 4.83 eV, which is a clear window of 4.55 eV.", "Between 0.5 and 5 eV, a small sphere of it in water absorbs with its most prominent peak at 4.16 eV, where its cross-section for each volume is 4.0 μm² per μm³ and ε is 5.5 + 0.73i. By 5 eV that cross-section has risen further, to 5.4. The sphere's plasmon needs ε₁ near −3.5 and a small ε₂.", "The remaining notes are on the crystal's structure and ground state.", "The Mn ions lie on a symmetry axis and, by a rough count from the net moment, may have their d level partly filled. Uniform strains that split it led to no clearly lower state, but no run started from a Jahn–Teller distortion that alternates from ion to ion. So r²SCAN could have missed a gap that needs such a distortion, or an order of the orbitals or charges.", "The ground state's Fermi level lies about 0.1 eV above a gap of about 1.6 eV, with 1 electron between them for every 20 atoms, and about 0.2 eV below a gap of about 0.5 eV, with 2 holes between them for every 20 atoms. A functional without exact exchange, or a high symmetry, can spread out a carrier that the real crystal traps. r²SCAN puts the filled 5f levels of protactinium too high and the empty ones too low, which can close a gap, and then makes its magnetic order unreliable."]}, "run_times": {"this_property": ["r²SCAN single point with independent-particle optics (20 atoms, 256 k-points, 162 empty bands, k·p interpolation between the k-points, spin-polarised): 18 min on 16 vCPUs (Intel Xeon)."]}}